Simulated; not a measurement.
{"formula": "NaVSi2O6", "space_group": "C2/c", "property": "relaxed structure and ground state", "method": {"name": "MS2", "program": "VASP 6.6.1", "in_general": "The crystal is relaxed with density functional theory in VASP, a plane-wave PAW code, using MS2, a meta-GGA functional, with spin. DFT starts from a learned potential's guess (PET-MAD or PET-OMat) where that lies near the starting structure, and from the starting structure too where the guess goes far. A few collinear magnetic orders are tried wherever a moment survives, and the relaxation keeps the starting symmetry unless such an order lowers it. All this is at 0 K, for perfectly ordered crystals, without zero-point energy, spin–orbit coupling, a Hubbard U or long-range dispersion forces. VASP gives the energies, forces and stresses, and our own optimiser moves the atoms and the cell, with the stress corrected for the finite cutoff. In our tests, runs on one structure settled in states up to 0.17 eV per atom apart, and volumes were up to 8% too small."}, "caution": "Some of these results are doubtful; see the notes after them.", "structure": {"cell": {"a": 9.671, "b": 8.699, "c": 5.298, "beta": 107.03}, "sites": [["Na", "4e", 0, 0.1987, 0.25], ["V", "4e", 0, 0.5965, 0.25], ["Si", "8f", 0.21, 0.0909, 0.7616], ["O", "8f", 0.1142, 0.4176, 0.1432], ["O", "8f", 0.1402, 0.2582, 0.6919], ["O", "8f", 0.1481, 0.0095, 0.9868]], "relaxed_in": "MS2", "starting_structure": "a measured one from the Crystallography Open Database", "before_relaxation": {"space_group": "C2/c", "cell": {"a": 9.634, "b": 8.741, "c": 5.296, "beta": 106.9}, "sites": [["Na", "4e", 0, 0.1986, 0.25], ["V", "4e", 0, 0.5949, 0.25], ["Si", "8f", 0.2082, 0.0906, 0.7608], ["O", "8f", 0.1153, 0.4205, 0.144], ["O", "8f", 0.139, 0.2569, 0.6946], ["O", "8f", 0.1476, 0.0092, 0.9868]]}}, "values": {"volume_Å3_per_atom": 10.66, "density_g_per_cm3": 3.52, "formation_energy_eV_per_atom": -2.674, "band_gap_eV": 1.33, "least_direct_gap_eV": 1.36, "magnetic_order": "ferromagnetic", "net_spin_moment_μB_per_formula_unit": 2.0, "largest_atomic_spin_moment_μB": 1.5}, "measured": ["Measured at 296 K: a = 9.634 Å, b = 8.741 Å, c = 5.296 Å and β = 106.90° (Ohashi et al., Acta Crystallographica C, 1994; COD 2010143). The relaxed volume is 0.1% smaller. In the measured cell, the relaxed fractional coordinates put every atom within 0.03 Å of its measured place."], "notes_on_the_results": {"notes": ["Relaxed NaVSi₂O₆: space group C2/c, 20 atoms in the primitive cell, 10.66 Å³ per atom, 3.52 g/cm³", "Neighbours: Na has 8 O (6 at 2.35 to 2.42 and 2 at 2.81 Å). V has 6 O (2 at 1.94, 2 at 2.06 and 2 at 2.08 Å) [VO₆ octahedron, angles 81 to 99°]. Si has 4 O at 1.60 to 1.65 Å [SiO₄ tetrahedron, angles 105 to 116°]. O1 has 1 Si at 1.63 Å, 2 V at 2.06 and 2.08 Å and 1 Na at 2.35 Å. O2 has 1 Si at 1.60 Å, 1 V at 1.94 Å (Si–O–V 145°) and 1 Na at 2.39 Å. O3 has 2 Si at 1.64 and 1.65 Å (139° apart) and 2 Na at 2.42 and 2.81 Å. The shortest Na–Si distance is 3.02 Å, Si–Si 3.08 Å, V–V 3.14 Å, Na–V 3.19 Å and V–Si 3.21 Å.", "Formation energy: −2.674 eV per atom, from bcc Na (space group Im-3m), bcc V (space group Im-3m), Si (space group Fd-3m) and O₂ molecules.", "Magnetism: undecided, since the lowest states are too close to rank with confidence. One has opposed spins and no net moment, and the results here are for another, which is ferromagnetic, with a net moment of 2.00 μB per formula unit (μ₀M = 0.219 T). The moments within atomic spheres, whose radii are about 0.4 of each atom's shortest bond and so grow with it, are V 1.50 μB.", "No state is clearly lower than this one, of those found from 11 collinear starts. On the structure relaxed from parallel spins, rougher runs with fewer k-points give the states these energies in meV per V, by the share of V–V pairs that are opposed: half at 3.14 Å, half at 5.48 Å and none at 6.50 Å, −1.1; parallel, 0; none at 3.14 Å, all at 5.48 Å and all at 6.50 Å, +1.2; none at 3.14 Å, half at 5.48 Å and half at 6.50 Å, +2.4; all at 3.14 Å, none at 5.48 Å and all at 6.50 Å, +22. With each relaxed and with the full k-points, the best other state (half at 3.14 Å, half at 5.48 Å and all at 6.50 Å) lies 2.6 meV per V lower. That is within these runs' error, and here parallel spins are shown. The gap depends on the order: in MS2 and on the same k-points, the other state, with opposed spins and no net moment, has a gap that is 0.16 eV wider. The list leaves out further states, from +5.9 up.", "Band gap (MS2): 1.33 eV, indirect, from Γ to the zone-boundary point k = (0.5, 0.5, 0). Both edges belong to the majority spin. The least direct gap within one spin is 1.36 eV, at Γ. Here k is in the reciprocal axes of the conventional cell."]}, "run_times": {"this_calculation": ["VASP, MS2 single point, 7 runs (20 atoms, 24 k-points, light settings): from 6.9 min to 16 min (spin-polarised) on 4 vCPUs (AMD EPYC), summing to 87 min.", "VASP, MS2 single point, 11 runs (spin-polarised): from 13 min (20 atoms, 96 k-points) to 53 min (40 atoms, 48 k-points) on 16 vCPUs (AMD EPYC), summing to 4.5 h.", "The learned potential PET-OMat, finite-difference Hessian to precondition DFT's relaxation, 6 runs: from 11 s (20 atoms) to 17 s (40 atoms) on 4 vCPUs, summing to 82 s.", "VASP, MS2 relaxation, 3 runs (spin-polarised): from 19 min (20 atoms, 24 k-points, 4 steps) to 5.0 h (40 atoms, 16 k-points, 5 steps) on 16 vCPUs (AMD EPYC), summing to 6.9 h.", "VASP, MS2 relaxation, 3 runs (40 atoms, spin-polarised): from 60 min (48 k-points, 3 steps) to 97 min (16 k-points, 6 steps) on 32 vCPUs, summing to 3.9 h.", "VASP, MS2 single point with band energies (20 atoms, 96 k-points, bands at 138 k-points, spin-polarised): 30 min on 16 vCPUs (Intel Xeon).", "Together these used 322 vCPU-hours."]}}